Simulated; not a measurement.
{"material": "amorphous SiO₂/largely crystalline HfO₂ with an oxide layer of 50% La and 50% Zr, at 3.6×10¹⁴ cations/cm²", "family": "thinner and thicker dipole layers between amorphous silica and largely crystalline hafnia", "design": {"dopant": "La", "codopant": "Zr", "share": 50, "cations": 4}, "added_cations_1e14_per_cm2": {"La": 1.81, "Zr": 1.81}, "method": "Learned potentials made this structure. NEP89 quenched the two films, and PET-MAD relaxed them, and then, with every mass set to 25 u, melted the middle of the stack at 5000 K, held it at 3200 K for 4.5 ps, cooled it to 1400 K in 9 ps and then to 100 K, and relaxed it. r²SCAN at 500 eV (PAW, Γ point, dipole correction) then relaxed it for up to 12 steps, towards 0.12 eV/Å. Atoms tagged 0 stayed where the potentials put them, and those tagged 2 moved as one body. The undoped stacks' and crystalline oxides' values were calculated beforehand in the DFT code, with the same PAW files. A threshold shift is the vacuum step of a blank, which is the same stack with a layer of HfO₂, less this stack's. The blank's layer has as many cations as this one. What HSE06 adds to the blank is taken from a blank with eight. No cell was tested for whether bonds still join the silica to the hafnia.", "check_against_measurements": "At this dose the method failed its check. With La, Al and Y, mean shifts from the blank were 0.165 V off, where predicting no shift gives 0.166, though the three came out in the measured order. From the stack with no layer, which wasn't the check's zero, they were 0.05 V off. The measured values were interpolated or scaled from other doses, and the other elements and quantities are unchecked at this one. Measured with La alone, in other stacks: −55 mV for each 10¹⁴/cm² (Suarez-Segovia et al., IEEE Electron Device Letters), and −0.35 V from a cap of unknown dose (Sato et al., VLSI Symposium 2008). No measured shift was compared for Zr.", "limits": "There is no silicon channel, gate metal or fixed charge, and the layer was put at the interface by hand. The potentials have no explicit long-range electrostatics. PET-MAD's energies favour large dipoles more than r²SCAN's do, so it probably exaggerates differences between layers. The slab's free faces can set its gap. The melt's height is fixed by an assumed volume for each oxide, which the added thickness mostly repeats.", "note": "This is one small glass. Its step scatters from glass to glass by 0.6 to 1.2 V, depending on the layer, so only the mean of many is a prediction. A state's shares are as the DFT code divides it among the atoms, and another division would give other shares.", "zero_of_the_shifts": "The blank only adds HfO₂ to HfO₂, which should shift nothing, yet its vacuum step lies 0.21 ± 0.05 V from that of the stack with no layer, for an unknown cause. So the zero of these shifts is unsure by about that much, and those from the blank were mostly more negative than the measured ones.", "threshold_shift_of_all_cells_V": {"mean": -0.257, "standard_error": 0.071, "cells": 127, "mean_from_the_stack_with_no_layer": -0.046}, "r2SCAN": {"vacuum_step_hafnia_less_silica_eV": -0.495, "slab_gap_eV": 4.237, "highest_filled_state_shares": {"O": 0.96, "Si": 0.0, "Hf": 0.04, "Zr": 0.0, "La": 0.0}, "lowest_empty_state_shares": {"O": 0.39, "Si": 0.01, "Hf": 0.58, "Zr": 0.01, "La": 0.01}, "threshold_shift_V": -0.505, "largest_force_left_eV_per_angstrom": 0.076, "dopants": {"La": {"effective_coordination_number": 4.02, "oxygen_bond_angstrom": 2.347, "share_of_its_oxygens_on_Si": 0.44, "share_of_its_oxygens_on_Hf": 0.44}, "Zr": {"effective_coordination_number": 3.93, "oxygen_bond_angstrom": 2.008, "share_of_its_oxygens_on_Si": 0.44, "share_of_its_oxygens_on_Hf": 0.56}}, "Si_O_Si_bridges": 42, "oxygens_on_one_Si": 12, "O_O_bonds": 0}, "structure_from_the_learned_potentials": {"cell_angstrom": [10.5, 10.5, 28.0], "elements": "O O Si O O O O Si Si O O Si O O O Si O O Si Si Si O O Si O O O Si O O Si Si O O O O O Si Si O O O Si Si O O Si O O Si O O O O O O O O O Si O Si Si O O O O Si Si O O Si O Hf O Hf O Hf Hf O O Hf Hf O O O O Hf O O O O O O O Hf O Hf O Hf O Hf O O Hf O O Hf O O O Hf O Hf O O O O O Hf O O O Hf O O O O Hf Hf O Hf Hf Hf O O O Hf O O O O O Hf Zr La O O Zr O O La O O O", "tags": "01110100010100111001001000001100110001001010111011101010000110101111011111221112112122221122211211111212211122222222111112111212122112122221122211111111111", "positions_angstrom": [[2.293, 9.936, 7.217], [8.059, 0.599, 9.728], [6.36, 7.886, 12.232], [2.761, 5.676, 10.645], [10.026, 10.475, 7.423], [0.845, 5.731, 12.437], [7.614, 9.796, 6.114], [3.198, 8.731, 6.623], [0.568, 2.601, 8.69], [5.89, 6.923, 13.442], [9.346, 1.275, 5.326], [4.612, 10.247, 11.661], [1.461, 1.271, 8.698], [9.196, 4.045, 5.457], [7.73, 4.76, 12.824], [6.454, 6.097, 9.832], [7.905, 8.254, 12.317], [6.15, 9.936, 8.269], [1.002, 10.329, 8.117], [8.182, 3.991, 14.211], [3.392, 6.002, 7.499], [3.493, 7.612, 7.776], [7.64, 2.474, 14.38], [0.441, 7.893, 5.823], [5.853, 1.203, 6.308], [0.282, 7.858, 7.464], [1.754, 5.787, 7.566], [6.083, 5.442, 6.765], [7.991, 5.62, 10.332], [5.724, 0.405, 10.746], [0.398, 6.431, 8.275], [9.341, 2.633, 6.246], [5.828, 4.778, 10.677], [3.137, 2.978, 10.859], [2.081, 8.043, 5.551], [0.166, 2.857, 7.148], [4.703, 9.292, 6.141], [2.902, 4.271, 9.804], [6.062, 10.117, 6.653], [10.09, 9.16, 5.242], [1.973, 2.418, 13.31], [6.029, 2.026, 8.768], [4.418, 3.974, 15.875], [9.2, 10.286, 6.017], [1.022, 9.434, 9.485], [1.462, 3.836, 9.206], [1.898, 9.548, 10.833], [9.614, 5.577, 7.679], [9.327, 1.093, 11.996], [2.635, 1.831, 11.94], [9.869, 2.476, 9.742], [6.267, 6.156, 8.208], [5.35, 2.717, 15.443], [4.55, 5.86, 6.298], [3.517, 9.537, 10.698], [10.116, 6.56, 5.311], [7.469, 5.895, 5.992], [5.995, 3.833, 6.769], [8.076, 2.392, 7.226], [6.485, 0.58, 9.37], [5.342, 9.177, 12.617], [9.087, 5.544, 6.102], [8.769, 1.732, 10.632], [3.85, 4.76, 8.469], [1.562, 8.109, 11.6], [5.282, 5.197, 16.633], [6.006, 7.422, 10.661], [1.44, 6.498, 11.159], [6.465, 2.39, 7.251], [7.699, 2.885, 11.042], [0.425, 6.542, 9.865], [7.334, 4.42, 11.268], [3.524, 3.313, 17.058], [8.93, 1.658, 18.634], [4.657, 0.542, 20.749], [8.149, 1.804, 22.328], [10.142, 8.338, 14.956], [0.103, 6.89, 16.771], [4.276, 2.624, 18.831], [6.395, 2.955, 22.757], [2.831, 0.211, 16.834], [9.437, 1.474, 13.887], [9.895, 4.39, 21.226], [8.289, 0.255, 15.013], [4.656, 5.792, 20.743], [9.902, 0.514, 22.702], [1.145, 0.547, 20.744], [4.651, 7.052, 22.325], [3.396, 4.648, 14.794], [0.438, 0.491, 14.827], [9.904, 8.205, 22.755], [8.152, 8.52, 20.942], [4.654, 8.519, 20.936], [6.215, 9.392, 19.103], [7.878, 4.992, 15.411], [4.65, 1.804, 22.328], [5.406, 1.272, 17.891], [4.853, 6.061, 18.533], [7.777, 2.724, 17.366], [6.671, 1.256, 16.113], [5.512, 10.0, 15.975], [1.146, 1.805, 22.327], [1.162, 3.279, 16.034], [1.146, 3.271, 20.935], [1.148, 7.055, 22.322], [2.419, 1.925, 18.851], [3.225, 4.502, 19.139], [7.533, 4.902, 17.434], [6.405, 0.514, 22.7], [4.648, 3.266, 20.933], [2.898, 5.762, 22.687], [9.902, 9.642, 21.228], [8.144, 5.798, 20.744], [2.897, 4.385, 21.223], [8.146, 3.27, 20.937], [1.14, 5.795, 20.742], [6.037, 4.246, 18.983], [4.376, 7.767, 17.48], [0.832, 8.881, 17.256], [9.671, 9.815, 16.243], [3.034, 9.608, 19.153], [2.899, 8.202, 22.753], [2.957, 9.416, 14.315], [4.606, 9.795, 17.858], [8.758, 8.097, 16.97], [6.399, 5.762, 22.701], [0.357, 5.858, 15.073], [6.399, 8.204, 22.758], [1.38, 10.483, 18.463], [6.404, 9.637, 21.231], [8.157, 0.547, 20.746], [1.457, 3.778, 17.962], [7.979, 8.63, 18.652], [6.397, 4.389, 21.227], [3.939, 0.982, 12.515], [9.896, 2.956, 22.755], [2.899, 0.513, 22.695], [8.15, 7.052, 22.329], [2.898, 2.954, 22.753], [6.769, 6.707, 18.39], [10.409, 1.032, 17.431], [1.151, 8.522, 20.931], [9.895, 5.763, 22.697], [2.902, 9.638, 21.228], [2.441, 0.594, 14.936], [9.48, 7.037, 13.359], [1.482, 5.719, 17.576], [10.134, 3.243, 18.918], [1.381, 4.308, 14.395], [9.761, 9.704, 19.182], [9.778, 3.544, 13.941], [4.594, 7.944, 14.951], [9.267, 5.666, 17.699], [7.972, 0.054, 17.534], [1.651, 0.561, 11.481]]}, "structure_after_r2SCAN": {"cell_angstrom": [10.5, 10.5, 28.0], "elements": "O O Si O O O O Si Si O O Si O O O Si O O Si Si Si O O Si O O O Si O O Si Si O O O O O Si Si O O O Si Si O O Si O O Si O O O O O O O O O Si O Si Si O O O O Si Si O O Si O Hf O Hf O Hf Hf O O Hf Hf O O O O Hf O O O O O O O Hf O Hf O Hf O Hf O O Hf O O Hf O O O Hf O Hf O O O O O Hf O O O Hf O O O O Hf Hf O Hf Hf Hf O O O Hf O O O O O Hf Zr La O O Zr O O La O O O", "tags": "01110100010100111001001000001100110001001010111011101010000110101111011111221112112122221122211211111212211122222222111112111212122112122221122211111111111", "positions_angstrom": [[2.293, 9.936, 7.217], [8.074, 0.601, 9.637], [6.302, 7.897, 12.159], [2.785, 5.677, 10.614], [10.026, 10.475, 7.423], [0.853, 5.718, 12.376], [7.614, 9.796, 6.114], [3.198, 8.731, 6.623], [0.568, 2.601, 8.69], [5.882, 6.908, 13.351], [9.346, 1.275, 5.326], [4.601, 10.264, 11.615], [1.461, 1.271, 8.698], [9.196, 4.045, 5.457], [7.666, 4.793, 12.731], [6.422, 6.092, 9.82], [7.827, 8.331, 12.172], [6.15, 9.936, 8.269], [1.002, 10.329, 8.117], [8.1, 4.03, 14.12], [3.392, 6.002, 7.499], [3.493, 7.612, 7.776], [7.515, 2.534, 14.28], [0.441, 7.893, 5.823], [5.853, 1.203, 6.308], [0.282, 7.858, 7.464], [1.754, 5.787, 7.566], [6.083, 5.442, 6.765], [7.958, 5.608, 10.279], [5.77, 0.403, 10.756], [0.398, 6.431, 8.275], [9.341, 2.633, 6.246], [5.792, 4.756, 10.618], [3.171, 2.962, 10.801], [2.081, 8.043, 5.551], [0.166, 2.857, 7.148], [4.703, 9.292, 6.141], [2.91, 4.265, 9.788], [6.062, 10.117, 6.653], [10.09, 9.16, 5.242], [1.946, 2.448, 13.224], [6.029, 2.026, 8.768], [4.28, 4.116, 15.676], [9.2, 10.286, 6.017], [1.014, 9.428, 9.472], [1.461, 3.838, 9.207], [1.913, 9.554, 10.804], [9.614, 5.577, 7.679], [9.325, 1.037, 11.886], [2.631, 1.845, 11.888], [9.855, 2.517, 9.717], [6.267, 6.156, 8.208], [5.186, 2.854, 15.226], [4.55, 5.86, 6.298], [3.523, 9.594, 10.604], [10.116, 6.56, 5.311], [7.469, 5.895, 5.992], [5.995, 3.833, 6.769], [8.076, 2.392, 7.226], [6.49, 0.58, 9.36], [5.26, 9.153, 12.56], [9.087, 5.544, 6.102], [8.756, 1.728, 10.565], [3.85, 4.76, 8.469], [1.615, 8.102, 11.554], [5.141, 5.363, 16.402], [5.93, 7.414, 10.601], [1.472, 6.498, 11.129], [6.465, 2.39, 7.251], [7.674, 2.863, 10.991], [0.43, 6.546, 9.859], [7.296, 4.397, 11.202], [3.408, 3.493, 16.888], [8.745, 1.73, 18.423], [4.44, 0.777, 20.536], [7.932, 2.039, 22.114], [9.987, 8.362, 14.817], [-0.089, 6.977, 16.602], [4.089, 2.764, 18.656], [6.178, 3.19, 22.543], [2.618, 0.322, 16.618], [9.294, 1.49, 13.761], [9.678, 4.624, 21.012], [8.103, 0.28, 14.805], [4.439, 6.027, 20.53], [9.684, 0.748, 22.489], [0.928, 0.782, 20.531], [4.434, 7.286, 22.112], [3.247, 4.806, 14.61], [0.293, 0.502, 14.632], [9.687, 8.44, 22.541], [7.935, 8.755, 20.728], [4.436, 8.754, 20.723], [5.987, 9.559, 18.898], [7.792, 5.044, 15.299], [4.432, 2.039, 22.114], [5.186, 1.405, 17.682], [4.645, 6.205, 18.322], [7.554, 2.827, 17.204], [6.474, 1.367, 15.928], [5.288, 10.13, 15.76], [0.929, 2.039, 22.113], [1.024, 3.337, 15.889], [0.928, 3.506, 20.722], [0.931, 7.29, 22.108], [2.228, 2.084, 18.626], [3.024, 4.661, 18.943], [7.361, 5.011, 17.291], [6.188, 0.748, 22.486], [4.431, 3.501, 20.72], [2.681, 5.997, 22.474], [9.684, 9.876, 21.015], [7.927, 6.032, 20.531], [2.68, 4.62, 21.009], [7.929, 3.505, 20.724], [0.923, 6.03, 20.528], [5.835, 4.423, 18.791], [4.175, 7.901, 17.277], [0.626, 8.973, 17.111], [9.466, 9.882, 16.072], [2.832, 9.801, 18.949], [2.682, 8.437, 22.54], [2.802, 9.366, 14.129], [4.382, 9.943, 17.632], [8.567, 8.194, 16.822], [6.182, 5.997, 22.488], [0.121, 5.878, 14.917], [6.182, 8.438, 22.545], [1.166, 10.621, 18.233], [6.187, 9.872, 21.017], [7.94, 0.781, 20.533], [1.284, 3.888, 17.784], [7.734, 8.764, 18.468], [6.18, 4.624, 21.014], [3.924, 0.988, 12.476], [9.679, 3.191, 22.541], [2.682, 0.748, 22.482], [7.933, 7.287, 22.116], [2.68, 3.188, 22.54], [6.56, 6.87, 18.186], [10.193, 1.12, 17.158], [0.934, 8.756, 20.718], [9.678, 5.998, 22.484], [2.685, 9.872, 21.015], [2.301, 0.574, 14.696], [9.411, 7.093, 13.171], [1.318, 5.827, 17.347], [9.946, 3.303, 18.69], [1.243, 4.378, 14.268], [9.528, 9.94, 18.968], [9.672, 3.546, 13.802], [4.476, 7.908, 14.818], [9.088, 5.779, 17.596], [7.742, 0.154, 17.316], [1.65, 0.556, 11.459]]}, "run_times": ["melt and quench of 2 cells with the learned potential PET-MAD, 64 runs (155 atoms): 3,767 to 5,596 s each on 4 vCPUs (AMD EPYC, Intel Xeon).", "r²SCAN relaxation, 128 runs (155 atoms): 109 to 782 s each on 16 vCPUs (AMD EPYC, Intel Xeon).", "HSE06 single point, 3 runs (155 atoms): 532 to 714 s each on 16 vCPUs (AMD EPYC, Intel Xeon)."]}